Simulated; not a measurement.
{"title": "A matched pair for the selective deposition of HfO₂: Hf(NMe₂)₄, with EtOH as the inhibitor, on W(110) and on hydroxylated Si₃N₄", "precursor": "Hf(NMe₂)₄ [tetrakis(dimethylamido)hafnium]", "inhibitor": "EtOH [ethanol]", "co-reactant": "H₂O [water]", "series": ["Selective deposition: Hf(NMe₂)₄ [tetrakis(dimethylamido)hafnium], after each inhibitor, on two surfaces. The first is bare W(110), and the second is β-Si₃N₄(0001) with 6.0 OH and 6.0 NH per nm²", "Selective deposition: Hf(NMe₂)₄ [tetrakis(dimethylamido)hafnium], after EtOH [ethanol], on two surfaces. The first is bare W(110), and the second is each member in turn"], "method": "Plane-wave PAW DFT, on periodic slabs. Learned potentials quenched any glass and proposed the poses and paths, and r²SCAN+rVV10 refined the lowest, so it gives the structures, bond lengths and charges. The other functionals' energies are single points on those structures, with hybrids only where the slab has a gap. A lower pose or path may exist, and only a few sorts of first reaction were searched. On a layer those were up to three sorts at what is left of the surface, and one attack on the inhibitor.", "known_errors": "Such calculations failed our test of whether they predict a measured selectivity. A kinetic rule, which we fixed beforehand, turned their energies into a call of growth on one surface, on the other, or with no selectivity. It was right for 22 of 50 published cases (44%), where always saying “no selectivity” is right for 25. Of the 25 selective cases it got 6 and had 3 backwards, and it called 9 of the other 25 selective. Where all the functionals agreed it was right for 19 of 38. On 24 further cases it got 11, as does that same guess. This tests the slabs, the energies and that rule together, and says nothing of any one energy's accuracy. The simpler comparisons of rates that are given here weren't tested themselves, and neither they nor the methods' agreement should be read as a forecast of whether or where a film grows. Each surface is one small, ideal patch, which is taken to stay as it is. A rate is that of the most reactive site that was found, however scarce, so a face with few such sites can seem as reactive as one with many. Steps, grain boundaries, dirt, later reactions, the precursor's decomposition in the gas and the growth of nuclei are left out, so a ratio of first steps' rates isn't a film's selectivity. This method's transition states missed our check against measurements: r²SCAN+rVV10 put 18 of 19, mostly of small molecules on silicon and metals, lower against the gas than experiments do, and was off by 0.38 eV on average (76% of their mean size, or 3.7 decades in a rate at 250 °C), and rev-vdW-DF2 by 0.30 eV (59%). A second check judged r²SCAN+rVV10's mean errors by pass marks that we fixed beforehand. Its measurements are mostly of small molecules, and its desorptions mostly of weakly bound ones, near 200 K. The 55 free-energy barriers to desorption from metals were 22% off, mostly too high, which passes, but is no better than guessing one value for all (rev-vdW-DF2 was 30% off, mostly too low, and misses). Without Au and Ag r²SCAN+rVV10's error is 32%, which would miss. The 31 on bare oxides and graphite were 18% off, which passes (rev-vdW-DF2 was 29% off, and misses). The 20 prefactors of desorption were 1.5 decades off, mostly too high, which only just passes, but is no better than guessing one value for all. The 16 free-energy barriers to a first reaction on metals were 26% off, mostly too low, which misses (rev-vdW-DF2 was 26% off, mostly too low, and misses). The 14 free-energy barriers to a layer's decomposition on metals were 51% off, mostly too high, which misses, and is no better than guessing one value for all (rev-vdW-DF2 was 50% off, and misses). The worst was four times too high, in a perfect layer that left its fragments no free site, and 3 more layers gave no value. The 10 chances that a precursor reacts at a collision were 4.2 decades off, too high in 8, which misses, and is no better than guessing one value for all (rev-vdW-DF2 was 4.0 decades off, too high in 8, and misses). About half of those references are our estimates from the dose that saturates a face, whereas the calculation is for its best site. The 12 chances that H₂ or CH₄ reacts at a collision with a metal were 1.6 decades off, too high in 12, which passes (rev-vdW-DF2 was 1.0 decades off, too high in 10, and passes). The 43 full layers' densities were 27% off, which misses. On metals the outcome was right for 42 of 43 molecules that react on heating, and 18 of 27 that leave whole, which misses. Another 5 of its slowest cases hadn't ended. No rate was checked for a precursor of Mo, Ru or Hf, on a native oxide, or for any precursor on a layer. The hydroxylated Si₃N₄ slab isn't in its lowest form. The values here count from the slab as it was prepared, unless they say otherwise.", "definitions": "Energies are electronic ones, in eV, with no zero-point term. A binding energy, a top and a reaction energy count from the surface and the molecule apart, and are negative where they lie lower. A reaction's top is its highest saddle, or what stands in for one, and its products may lie higher still. Its barrier is that top above the whole molecule's bound state, as it's given. No barrier was searched between that state and the gas or a path's start, so the desorption barrier is taken as the binding's size. A reaction's values are those of the site where its path was followed, and its product may lie lower at another. A table of the fastest reaction's rates takes each method's own fastest at each temperature. But on a layer each reaction's way in from the gas was followed too, and gives the top where it's the harder step. A layer's loss counts from the intact layer, with any co-reactant apart. It's that of one of the better-held molecules, so a weaker one may go sooner, and the last ones later. A method that has no value for it is given r²SCAN+rVV10's in the fates. Those and the uptakes are a freshly dosed layer's, before any co-reactant. A star marks what is bound to the surface, and ·H a molecule or ligand that has taken up a hydrogen.", "rates": {"about": "Rates are by transition-state theory, from each named method's energies on r²SCAN+rVV10's structures, with a value for each temperature. The spread is the range of the methods' logarithms. rev-vdW-DF2 and optB88-vdW are close kin, so their agreement shows little. Gases are ideal, with their translation, rigid rotation, symmetry number and spin. Calculated vibrations are r²SCAN+rVV10's harmonic ones, of the whole molecule and of the surface's light atoms that it engages. A small imaginary one counts as real, and any under 50 cm⁻¹ is raised to that. Estimated vibrations come from a rule of ours, which turns a gas's rigid motions into soft vibrations and is fitted to calculated ones, so their prefactors are only typical ones. On 919 calculated states, most of them outside that fit, it misses the free energy's thermal part by 12% on average (about 13-fold in a rate at 280 °C), and by far more with bulky ligands, so it's shifted to match a like calculated state where there is one. For a bulky precursor that is bonded or reacting on an insulator's layer, that shift instead comes from fits of ours to how tightly its structure is held, made on about 4,000 calculated states. With each face left out in turn, they miss those states' thermal part by 5% on average (about threefold in a rate at 250 °C). They're less sure in the most crowded states, and at a top that is no saddle. On a conductor's layer the same fits are used, and are less sure, since they were made on insulators. They're corrected there by half of their mean miss on the clean face, for that precursor or else for others. Every site is taken to cover 0.2 nm², to match the calculated one, to ignore its neighbours and to trap each molecule that strikes it while it's empty. Desorption follows from that by detailed balance. “At once” marks a constant over kT/h, about 10¹³ s⁻¹, where this theory fails and no spread is given. A reaction's rate is how fast an unreacted site is converted for good, if that were its only reaction. A product can fall back until its by-product leaves, or until a further step uses it up, which is assumed to take a second. Only the time that a site spends unreacted is counted, so a rate can exceed that step's. A layer's group that leaves as a molecule counts as lost only once it's in the gas. An H atom that splits off an arriving molecule on a metal is assumed not to return. The rate includes the wait for a molecule, so it can't exceed the collisions, and methods that all reach that limit may still differ on the barrier. Tunnelling, other conformers and a weakly bound molecule's free gliding are left out, so the spread isn't the whole error. These are single steps on an ideal face, and not rates of growth.", "celsius": [150, 250, 350], "pressures_Pa": {"precursor": 10, "inhibitor": 100, "co-reactant": 100}}, "surfaces": {"W(110)": {"is": "bare W(110)", "work_function_eV": {"r²SCAN+rVV10": 4.99}}, "hydroxylated Si₃N₄": {"is": "β-Si₃N₄(0001) with 6.0 OH and 6.0 NH per nm²", "note": "The crystal's own narrow channels run straight through the slab, to its held back. Its lowest empty level lies at its back.", "slab's_band_edges_from_the_vacuum_eV": {"r²SCAN+rVV10": {"highest_filled": -6.61, "lowest_empty": -1.92}, "HSE06-D3(BJ)": {"highest_filled": -7.25, "lowest_empty": -2.17}}}}, "precursor_on_the_clean_surfaces": {"W(110)": {"cell": "1.13 nm², 64 atoms before the gas, 3×3 k-points and 510 eV", "whole_molecule": {"held_by": "3 bonds between its Hf and the face's W and 3 bonds between its N and the face's W", "shortest_distances_Å": {"its Hf to the face's W": 2.97, "its N to the face's W": 2.3}, "its_most_stretched_bond": "Hf–N, by 7%", "bader_charge_of_the_bound_molecule_e": -0.37, "binding_energy_eV": {"r²SCAN+rVV10": -4.02, "rev-vdW-DF2": -3.41, "optB88-vdW": -3.36, "spread": "0.66 eV (16%)"}, "vibrations": "calculated", "desorption": {"log10_prefactor_per_second_at_250_C": 23.8, "log10_rate_constant_per_second": {"r²SCAN+rVV10": [-23.7, -14.6, -8.5], "rev-vdW-DF2": [-16.6, -8.8, -3.6], "optB88-vdW": [-15.9, -8.3, -3.2], "spread": [7.8, 6.3, 5.3]}}}, "fastest_reaction_by_r²SCAN+rVV10_at_250_C": {"equation": "Hf(NMe₂)₄ → C₈H₂₃HfN₄* + H*, by C–H scission", "sort": "scission of one of its C–H bonds", "lengths_at_its_top_Å": {"C–H, parting": 1.48}, "bader_charge_of_the_gas's_atoms_at_its_end_e": -1.24, "barrier_eV": {"r²SCAN+rVV10": 0.4, "rev-vdW-DF2": 0.37, "optB88-vdW": 0.44, "spread": "0.07 eV (18%)"}, "top_eV": {"r²SCAN+rVV10": -3.62, "rev-vdW-DF2": -3.04, "optB88-vdW": -2.92, "spread": "0.70 eV (19%)"}, "reaction_energy_eV": {"r²SCAN+rVV10": -4.89, "rev-vdW-DF2": -4.13, "optB88-vdW": -3.96, "spread": "0.93 eV (19%)"}, "vibrations": "calculated", "log10_prefactor_per_second_at_250_C": 13.2}, "log10_rate_of_the_fastest_reaction_per_site_per_second": {"r²SCAN+rVV10": [4.1, 4.1, 4.0], "rev-vdW-DF2": [4.1, 4.1, 4.0], "optB88-vdW": [4.1, 4.1, 4.0], "spread": [0.0, 0.0, 0.0]}, "other_reactions": [{"equation": "Hf(NMe₂)₄ → Hf(NMe₂)₃* + NMe₂*", "doubts": ["Some of these results are doubtful; see the notes after them."], "r²SCAN+rVV10": {"reaction_energy_eV": -4.24}, "notes_on_the_results": {"doubts": ["At 250 °C its product mostly falls back.", "One of its bonds parts where no saddle was located, so its saddle is that of another stage."]}}]}, "hydroxylated Si₃N₄": {"cell": "1.50 nm², 150 atoms before the gas, 1×1 k-points and 540 eV", "whole_molecule": {"held_by": "2 hydrogen bonds between its N and the face's H", "shortest_distances_Å": {"its N to the face's H": 1.76}, "bader_charge_of_the_bound_molecule_e": 0.15, "binding_energy_eV": {"r²SCAN+rVV10": -1.04, "rev-vdW-DF2": -0.86, "optB88-vdW": -1.18, "HSE06-D3(BJ)": -1.03, "ωB97M-V": -1.05, "spread": "0.32 eV (31%)"}, "vibrations": "calculated", "desorption": {"log10_prefactor_per_second_at_250_C": 20.6, "log10_rate_constant_per_second": {"r²SCAN+rVV10": [9.3, 11.5, 12.9], "rev-vdW-DF2": [11.4, "at once", "at once"], "optB88-vdW": [7.6, 10.1, 11.8], "HSE06-D3(BJ)": [9.4, 11.6, 13.0], "ωB97M-V": [9.2, 11.4, 12.8], "spread": [3.8, null, null]}}}, "fastest_reaction_by_r²SCAN+rVV10_at_250_C": {"equation": "O–H* + Hf(NMe₂)₄ → O–Hf(NMe₂)₃* + HNMe₂", "doubts": ["Some of these results are doubtful; see the notes after them."], "sort": "exchange of its NMe₂ with the face's O–H", "lengths_at_its_top_Å": {"O–H, parting": 1.16, "H–N, forming": 1.34, "Hf–O, forming": 3.83}, "barrier_eV": {"r²SCAN+rVV10": 0.08, "rev-vdW-DF2": -0.01, "optB88-vdW": 0.05, "HSE06-D3(BJ)": 0.03, "ωB97M-V": 0.19, "spread": "0.20 eV"}, "top_eV": {"r²SCAN+rVV10": -0.95, "rev-vdW-DF2": -0.87, "optB88-vdW": -1.14, "HSE06-D3(BJ)": -1.0, "ωB97M-V": -0.86, "spread": "0.28 eV (29%)"}, "reaction_energy_with_the_by_product_in_the_gas_eV": {"r²SCAN+rVV10": -1.59, "rev-vdW-DF2": -1.44, "optB88-vdW": -1.69, "HSE06-D3(BJ)": -1.73, "ωB97M-V": -1.68, "spread": "0.29 eV (18%)"}, "desorption_barrier_of_the_by_product_eV": {"r²SCAN+rVV10": 0.32, "rev-vdW-DF2": 0.21, "optB88-vdW": 0.32, "HSE06-D3(BJ)": 0.19, "ωB97M-V": 0.33, "spread": "0.14 eV (44%)"}, "vibrations": "calculated", "notes_on_the_results": {"doubts": ["Another proposed path, which might be lower, came to nothing in DFT."]}}, "log10_rate_of_the_fastest_reaction_per_site_per_second": {"r²SCAN+rVV10": [4.1, 4.1, 4.0], "rev-vdW-DF2": [4.1, 4.1, 3.7], "optB88-vdW": [4.1, 4.1, 4.0], "HSE06-D3(BJ)": [4.1, 4.1, 4.0], "ωB97M-V": [4.1, 4.1, 3.7], "spread": [0.0, 0.0, 0.3]}, "other_reactions": [{"equation": "N–H* + Hf(NMe₂)₄ → N–Hf(NMe₂)₃* + HNMe₂", "doubts": ["Some of these results are doubtful; see the notes after them."], "notes_on_the_results": {"doubts": ["Its top is a constrained structure, and no saddle."]}}]}}, "inhibitor_on_the_clean_surfaces": {"W(110)": {"cell": "1.13 nm², 64 atoms before the gas, 3×3 k-points and 540 eV", "whole_molecule": {"held_by": "1 bond between its O and the face's W", "shortest_distances_Å": {"its O to the face's W": 2.19}, "bader_charge_of_the_bound_molecule_e": 0.0, "binding_energy_eV": {"r²SCAN+rVV10": -1.14, "rev-vdW-DF2": -0.96, "optB88-vdW": -1.0, "spread": "0.18 eV (16%)"}, "vibrations": "calculated", "desorption": {"log10_prefactor_per_second_at_250_C": 16.3, "log10_rate_constant_per_second": {"r²SCAN+rVV10": [4.0, 6.3, 7.9], "rev-vdW-DF2": [6.1, 8.0, 9.4], "optB88-vdW": [5.6, 7.7, 9.1], "spread": [2.1, 1.7, 1.5]}}}, "fastest_reaction_by_r²SCAN+rVV10_at_250_C": {"equation": "EtOH → OEt* + H*, by O–H scission", "sort": "scission of its O–H bond", "lengths_at_its_top_Å": {"O–H, parting": 1.18}, "bader_charge_of_the_gas's_atoms_at_its_end_e": -1.14, "barrier_eV": {"r²SCAN+rVV10": 0.31, "rev-vdW-DF2": 0.32, "optB88-vdW": 0.37, "spread": "0.06 eV (19%)"}, "top_eV": {"r²SCAN+rVV10": -0.83, "rev-vdW-DF2": -0.65, "optB88-vdW": -0.63, "spread": "0.20 eV (24%)"}, "reaction_energy_eV": {"r²SCAN+rVV10": -2.78, "rev-vdW-DF2": -2.43, "optB88-vdW": -2.44, "spread": "0.35 eV (13%)"}, "vibrations": "calculated", "log10_prefactor_per_second_at_250_C": 12.6}, "log10_rate_of_the_fastest_reaction_per_site_per_second": {"r²SCAN+rVV10": [5.6, 5.5, 5.5], "rev-vdW-DF2": [5.6, 5.5, 5.5], "optB88-vdW": [5.6, 5.5, 5.5], "spread": [0.0, 0.0, 0.0]}, "other_reactions": [{"equation": "EtOH → C₂H₅O* + H*, by C–H scission", "doubts": ["Some of these results are doubtful; see the notes after them."], "r²SCAN+rVV10": {"reaction_energy_eV": -1.9}, "notes_on_the_results": {"doubts": ["Its reaction energy is that of a lower form of the product, to which no way was calculated."]}}]}, "hydroxylated Si₃N₄": {"cell": "1.50 nm², 150 atoms before the gas, 1×1 k-points and 540 eV", "whole_molecule": {"held_by": "2 hydrogen bonds between its O and the face's H and 1 hydrogen bond between its H and the face's O", "shortest_distances_Å": {"its O to the face's H": 1.71, "its H to the face's O": 1.89}, "bader_charge_of_the_bound_molecule_e": 0.04, "binding_energy_eV": {"r²SCAN+rVV10": -0.79, "rev-vdW-DF2": -0.73, "optB88-vdW": -0.83, "HSE06-D3(BJ)": -0.74, "ωB97M-V": -0.76, "spread": "0.10 eV (13%)"}, "vibrations": "calculated", "desorption": {"log10_prefactor_per_second_at_250_C": 16.7, "log10_rate_constant_per_second": {"r²SCAN+rVV10": [8.6, 10.1, 11.2], "rev-vdW-DF2": [9.3, 10.7, 11.7], "optB88-vdW": [8.1, 9.7, 10.9], "HSE06-D3(BJ)": [9.1, 10.6, 11.5], "ωB97M-V": [8.9, 10.4, 11.4], "spread": [1.2, 1.0, 0.8]}}}, "fastest_reaction_by_r²SCAN+rVV10_at_250_C": {"equation": "OH* + EtOH → OEt* + H₂O", "sort": "condensation of its O–H with the face's O–H group", "lengths_at_its_top_Å": {"O–H, parting": 1.15, "Si–O, parting": 1.91, "H–O, forming": 1.24, "Si–O, forming": 1.95}, "barrier_eV": {"r²SCAN+rVV10": 2.2, "rev-vdW-DF2": 2.1, "optB88-vdW": 2.17, "HSE06-D3(BJ)": 2.24, "ωB97M-V": 2.29, "spread": "0.19 eV (9%)"}, "top_eV": {"r²SCAN+rVV10": 1.41, "rev-vdW-DF2": 1.37, "optB88-vdW": 1.34, "HSE06-D3(BJ)": 1.5, "ωB97M-V": 1.53, "spread": "0.19 eV (13%)"}, "reaction_energy_with_the_by_product_in_the_gas_eV": {"r²SCAN+rVV10": -0.08, "rev-vdW-DF2": -0.08, "optB88-vdW": -0.16, "HSE06-D3(BJ)": -0.11, "ωB97M-V": -0.15, "spread": "0.08 eV"}, "desorption_barrier_of_the_by_product_eV": {"r²SCAN+rVV10": 0.55, "rev-vdW-DF2": 0.45, "optB88-vdW": 0.51, "HSE06-D3(BJ)": 0.46, "ωB97M-V": 0.52, "spread": "0.10 eV (18%)"}, "vibrations": "calculated", "log10_prefactor_per_second_at_250_C": 12.0}, "log10_rate_of_the_fastest_reaction_per_site_per_second": {"r²SCAN+rVV10": [-16.0, -12.8, -10.7], "rev-vdW-DF2": [-15.5, -12.5, -10.4], "optB88-vdW": [-15.1, -12.1, -10.1], "HSE06-D3(BJ)": [-17.0, -13.7, -11.4], "ωB97M-V": [-17.5, -14.0, -11.7], "spread": [2.4, 1.9, 1.6]}, "other_reactions": [{"equation": "EtOH → OEt* + H*, by O–H scission, opening one of the face's Si–N bonds", "r²SCAN+rVV10": {"reaction_energy_eV": 0.31}, "notes_on_the_results": {"doubts": ["At 250 °C its product mostly falls back."]}}]}}, "inhibitor_layers": {"W(110)": {"form": "a layer of C₂H₅O from EtOH, held by O–W bonds (EtOH → C₂H₅O* + ½ H₂)", "molecules_in_the_cell": 10, "molecules_per_nm2": 6.7, "height_Å": 4.8, "bonds_to_the_face": {"O–W": {"for_each_molecule": 2.0, "mean_Å": 2.15}}, "share_of_the_face_hidden_from_above": 0.98, "widest_opening_from_above_Å": 0.6, "widest_opening_with_one_missing_Å": 1.3, "energy_of_adding_the_first_eV": {"r²SCAN+rVV10": -1.84, "rev-vdW-DF2": -1.68, "optB88-vdW": -1.75, "spread": "0.16 eV (9%)"}, "loss_by_heat": {"equation": "C₂H₅O* → C₂H₅* + O*", "doubts": ["Some of these results are doubtful; see the notes after them."], "top_eV": {"r²SCAN+rVV10": 0.79, "rev-vdW-DF2": 0.81, "optB88-vdW": 0.82, "spread": "0.03 eV (4%)"}, "reaction_energy_eV": {"r²SCAN+rVV10": -1.39, "rev-vdW-DF2": -1.13, "optB88-vdW": -1.13, "spread": "0.26 eV (19%)"}, "vibrations": "calculated and estimated", "log10_rate_of_crossing_its_top_per_molecule_per_second": {"r²SCAN+rVV10": [4.7, 6.3, 7.5], "rev-vdW-DF2": [4.4, 6.1, 7.3], "optB88-vdW": [4.2, 6.0, 7.2], "spread": [0.5, 0.3, 0.3]}, "notes_on_the_results": {"doubts": ["In C₂H₅O* → C₂H₅* + O* nothing was followed to the gas. Its products lie where the path ended, which may be far above their lowest places. So the molecule may decompose nearly as fast as it crosses that top.", "A path with a saddle 0.19 eV lower was passed over, for its poorer product or its other stages.", "The layer is crowded, in that its weakest molecule gains 1.1 eV less than a lone one in r²SCAN+rVV10. Any one molecule's loss can relieve that, so a fast loss may only thin the layer."]}}, "loss_by_H₂O": {"equation": "C₂H₅O* + H₂O → EtOH + OH*", "doubts": ["Some of these results are doubtful; see the notes after them."], "top_eV": {"r²SCAN+rVV10": -0.53, "rev-vdW-DF2": -0.34, "optB88-vdW": -0.36, "spread": "0.19 eV (36%)"}, "reaction_energy_with_the_by_product_in_the_gas_eV": {"r²SCAN+rVV10": -0.55, "rev-vdW-DF2": -0.47, "optB88-vdW": -0.39, "spread": "0.16 eV (29%)"}, "vibrations": "calculated", "log10_rate_per_molecule_per_second": {"r²SCAN+rVV10": [5.8, 5.6, 5.3], "rev-vdW-DF2": [5.2, 4.6, 4.0], "optB88-vdW": [5.4, 4.7, 4.2], "spread": [0.6, 1.0, 1.3]}, "notes_on_the_results": {"doubts": ["This is of H₂O's binding. The face has rearranged under the bound molecule, in that 1 of its W–O bonds parted. The binding includes that, and no barrier to it was searched for.", "The layer is crowded, in that its weakest molecule gains 1.1 eV less than a lone one in r²SCAN+rVV10. Any one molecule's loss can relieve that, so a fast loss may only thin the layer."]}}}, "hydroxylated Si₃N₄": {"no_layer": "No layer was built, since by r²SCAN+rVV10 the whole molecule leaves within a second even at 100 °C, and no reaction that was found would leave a lasting product within an hour at 1 kPa and up to 400 °C."}}, "precursor_on_a_full_layer": {"W(110)": {"note": "These take the layer as given, though r²SCAN+rVV10 doesn't show it to stay at 150 or 250 or 350 °C.", "cell": "1.48 nm², with 164 atoms in the slab and its layer, 2×2 k-points and a cutoff of 540 eV", "whole_molecule": {"held_by": "no bond or hydrogen bond, going by distances", "shortest_distances_Å": {"its Hf to an inhibitor's H": 3.27}, "height_of_its_Hf_above_the_undisturbed_layer's_highest_heavy_atom_Å": 3.2, "bader_charge_of_the_bound_molecule_e": 0.02, "binding_energy_eV": {"r²SCAN+rVV10": -0.73, "rev-vdW-DF2": -0.61, "optB88-vdW": -0.92, "spread": "0.31 eV (42%)"}, "vibrations": "estimated", "desorption": {"log10_rate_constant_per_second": {"r²SCAN+rVV10": [11.7, "at once", "at once"], "rev-vdW-DF2": ["at once", "at once", "at once"], "optB88-vdW": [9.4, 11.3, 12.5]}}}, "fastest_reaction_by_r²SCAN+rVV10_at_250_C": {"equation": "Hf(NMe₂)₄ → C₈H₂₃HfN₄* + H*, by C–H scission", "doubts": ["Some of these results are doubtful; see the notes after them."], "sort": "scission of one of its C–H bonds", "lengths_at_its_top_Å": {"C–H, parting": 1.79}, "barrier_eV": {"r²SCAN+rVV10": 2.17, "rev-vdW-DF2": 2.37, "optB88-vdW": 2.38, "spread": "0.21 eV (10%)"}, "top_eV": {"r²SCAN+rVV10": 1.44, "rev-vdW-DF2": 1.76, "optB88-vdW": 1.46, "spread": "0.32 eV (22%)"}, "reaction_energy_eV": {"r²SCAN+rVV10": 0.33, "rev-vdW-DF2": 0.55, "optB88-vdW": 0.28, "spread": "0.27 eV (82%)"}, "vibrations": "estimated", "log10_prefactor_per_second_at_250_C": 10.1, "notes_on_the_results": {"doubts": ["Its saddle wasn't followed down to the reactants and the products.", "Its product has a HfC₈H₂₃N₄ with no bond to the face or the layer. Whether that would stay wasn't calculated.", "The search moved inhibitors by up to 1.5 Å across the face, and the energies include that. No barrier to those moves was calculated, so the layer may block more than this shows."]}}, "log10_rate_of_the_fastest_reaction_per_site_per_second": {"r²SCAN+rVV10": [-20.9, -17.9, -15.9], "rev-vdW-DF2": [-24.8, -21.0, -18.5], "optB88-vdW": [-21.2, -18.1, -16.0], "spread": [3.9, 3.1, 2.6]}, "other_reactions": [{"equation": "Hf(NMe₂)₄ → Hf(NMe₂)₃* + NMe₂*", "doubts": ["Its way in between the inhibitors wasn't followed all the way from the gas, and may have a higher point.", "Some of these results are doubtful; see the notes after them."], "r²SCAN+rVV10": {"reaction_energy_eV": 2.04}, "notes_on_the_results": {"doubts": ["Its product has a HfC₆H₁₈N₃ with no bond to the face or the layer. Whether that would stay wasn't calculated.", "The search moved inhibitors by up to 2.9 Å across the face, and the energies include that. No barrier to those moves was calculated, so the layer may block more than this shows."]}}, {"equation": "[C₂H₅O]* + Hf(NMe₂)₄ → NMe₂* + [C₂H₅O]Hf(NMe₂)₃, where the inhibitor's group is in square brackets", "doubts": ["Some of these results are doubtful; see the notes after them."], "r²SCAN+rVV10": {"reaction_energy_with_the_by_product_in_the_gas_eV": -0.06}, "notes_on_the_results": {"doubts": ["Its saddle wasn't followed down to the reactants and the products.", "The surface without what leaves was built afresh from the undisturbed layer, which gave a lower form than the search's own. No path to that form was searched."]}}]}}, "precursor_on_a_layer_with_one_molecule_missing": {"W(110)": {"note": "These take the layer as given, though r²SCAN+rVV10 doesn't show it to stay at 150 or 250 or 350 °C.", "cell": "1.48 nm², with 156 atoms in the slab and its layer, 2×2 k-points and a cutoff of 540 eV", "whole_molecule": {"held_by": "no bond or hydrogen bond, going by distances", "shortest_distances_Å": {"its N to an inhibitor's H": 2.54}, "height_of_its_Hf_above_the_undisturbed_layer's_highest_heavy_atom_Å": 3.5, "bader_charge_of_the_bound_molecule_e": 0.02, "binding_energy_eV": {"r²SCAN+rVV10": -0.71, "rev-vdW-DF2": -0.57, "optB88-vdW": -0.84, "spread": "0.27 eV (38%)"}, "vibrations": "estimated", "desorption": {"log10_rate_constant_per_second": {"r²SCAN+rVV10": [11.9, "at once", "at once"], "rev-vdW-DF2": ["at once", "at once", "at once"], "optB88-vdW": [10.4, 12.1, "at once"]}}}, "fastest_reaction_by_r²SCAN+rVV10_at_250_C": {"equation": "Hf(NMe₂)₄ → C₈H₂₃HfN₄* + H*, by C–H scission", "doubts": ["Some of these results are doubtful; see the notes after them."], "sort": "scission of one of its C–H bonds", "lengths_at_its_top_Å": {"C–H, parting": 1.89}, "barrier_eV": {"r²SCAN+rVV10": 1.36, "rev-vdW-DF2": 1.46, "optB88-vdW": 1.44, "spread": "0.10 eV (7%)"}, "reaction_energy_eV": {"r²SCAN+rVV10": 0.48, "rev-vdW-DF2": 0.84, "optB88-vdW": 0.58, "spread": "0.36 eV (75%)"}, "vibrations": "estimated", "log10_prefactor_per_second_at_250_C": 10.7, "notes_on_the_results": {"doubts": ["By r²SCAN+rVV10 at 250 °C its H could return within a second, so its rate holds only if that H is carried off.", "The search met a form of the layer that lies 0.21 eV below the one that it was given, and its energies count from that."]}}, "log10_rate_of_the_fastest_reaction_per_site_per_second": {"r²SCAN+rVV10": [-11.0, -9.8, -8.9], "rev-vdW-DF2": [-14.0, -12.3, -11.1], "optB88-vdW": [-10.7, -9.4, -8.6], "spread": [3.3, 2.9, 2.5]}, "notes_on_the_results": {"doubts": ["The search met a form of the layer that lies 0.21 eV below the one that it was given, and its energies count from that."]}}}, "comparison": {"about": "These are calculated steps on ideal slabs, and no forecast of whether or where a film grows, even where the methods agree. A rule that we built on such steps called 22 of 50 published cases of selective deposition rightly (44%), where always saying “no selectivity” gets 25. What follows comes from the same states as the rates above. The precursor's uptake is how often an empty site gains it for at least a second. Where the bound molecule stays that long, every collision is assumed to count, less any that a calculated saddle before that state turns back. Otherwise it's the collisions times the chance of its likeliest reaction that leaves its central atom there. It has a range where a product can fall back or carry that atom off, or where the whole molecule, if it ignored its neighbours, would fill most sites but leaves within a second, as the further step that uses that state up takes a second or no time. Where r²SCAN+rVV10 has a by-product leave within that second, its calculated exit is the further step, and gives no range. By our own criterion the inhibitor stays where a lone molecule takes the layer's form within 100 s at 100 Pa, and then can't return to the gas within a second. A form that loses an H to a metal, or an acidic one to a bare metallic nitride's N or a metal's adsorbed O (whose hop to the metal is assumed), stays instead unless it's over 0.2 eV uphill in free energy, with that H adsorbed or gone as H₂ at 0.1 Pa, and always where we lack the H's energy. The layer is then taken to be complete, unless heat removes one of its molecules, or takes one over the top of a scission on a metal (other than a β hydrogen's), within a second, which may only thin it, and the precursor then has no rate. Nor has it where a form that wouldn't last crosses such a top, or loses one of two fragments other than H, sooner than it returns to the gas. Otherwise, where no form stays the surface is taken to be clean, though a few molecules may still break there, and where only another form does, whose layer wasn't calculated, the precursor has no rate. A layer is full by our own cut-off on what a further molecule gains, and a missing molecule's site is as it was before the inhibitor came. Further bonds, cross-links and reactions of a molecule's leftover ligands are left out, and only a few sorts of loss were searched. A form that has given off a by-product is assumed not to return, though on a hydroxylated oxide it might, by taking a neighbouring OH's proton.", "the_inhibitor's_fate": {"W(110)": {"r²SCAN+rVV10": ["thins or decomposes", "thins or decomposes", "thins or decomposes"], "rev-vdW-DF2": ["thins or decomposes", "thins or decomposes", "thins or decomposes"], "optB88-vdW": ["thins or decomposes", "thins or decomposes", "thins or decomposes"]}, "hydroxylated Si₃N₄": {"r²SCAN+rVV10": ["reacts too slowly to stay", "reacts too slowly to stay", "reacts too slowly to stay"], "rev-vdW-DF2": ["reacts too slowly to stay", "reacts too slowly to stay", "reacts too slowly to stay"], "optB88-vdW": ["reacts too slowly to stay", "reacts too slowly to stay", "reacts too slowly to stay"], "HSE06-D3(BJ)": ["reacts too slowly to stay", "reacts too slowly to stay", "reacts too slowly to stay"], "ωB97M-V": ["reacts too slowly to stay", "reacts too slowly to stay", "reacts too slowly to stay"]}}, "log10_of_the_precursor's_uptake_on_W(110)_over_that_on_hydroxylated Si₃N₄": {"without the inhibitor": {"r²SCAN+rVV10": [0.0, 0.0, 0.1], "rev-vdW-DF2": [0.0, 0.0, 0.3], "optB88-vdW": [0.0, 0.0, 0.0], "spread": [0.0, 0.0, 0.3]}}, "at_250_C": {"the inhibitor": "By r²SCAN+rVV10, on W(110) the inhibitor thins or decomposes, and on hydroxylated Si₃N₄ it reacts too slowly to stay. On W(110) heat breaks up a better-held molecule of the layer in very roughly 10^-6 s (C₂H₅O* → C₂H₅* + O*, -1.4 eV), though its fragments may rejoin. What that leaves can differ from the calculated gap. On W(110) H₂O removes a better-held molecule of the layer in about 10^-6 s (C₂H₅O* + H₂O → EtOH + OH*, -0.5 eV), which may only thin it, as it's crowded. What that leaves can differ from the calculated gap.", "without the inhibitor": "By r²SCAN+rVV10, on W(110) the precursor binds by 4.0 eV and stays, and is assumed to be taken up at every collision, which is an upper limit, as any barrier on its way in is left out. On hydroxylated Si₃N₄ the precursor is taken up by reacting (O–H* + Hf(NMe₂)₄ → O–Hf(NMe₂)₃* + HNMe₂), at about 10^4 s⁻¹. Its calculated uptake is within tenfold on the two by all 3 methods. It's over 1 s⁻¹ on both by all 3 methods."}}, "run_times": {"about": "Measured hours of all the calculations that this pair draws on, most of which other records share. A card is a GPU.", "programs": ["dft", "dft", "PET-MAD-S 1.6.0", "simple-dftd3 1.7"], "r²SCAN+rVV10": {"core_hours": 1784.61}, "rev-vdW-DF2": {"core_hours": 186.85}, "optB88-vdW": {"core_hours": 182.99}, "HSE06-D3(BJ)": {"core_hours": 0.29, "card_hours": 0.07}, "ωB97M-V": {"core_hours": 0.75, "card_hours": 0.18}, "searches, and other runs": {"core_hours": 832.74, "card_hours": 0.29}}}